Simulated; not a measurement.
{"formula": "C14H14S2", "space_group": "P2_1/c", "property": "electric field gradients and quadrupole couplings", "method": {"name": "r²SCAN+rVV10", "program": "dft", "known_error": "In our tests on 74 crystals, 83 quadrupole couplings of various elements lay typically 10% from the measured ones, and within 25% four times in five, though small ones can be far off."}, "notes": ["The gradients are for atoms at rest. Vzz is the tensor's principal value of largest size. A coupling is the size of eQVzz/h, for the isotope's tabulated quadrupole moment Q (Stone, IAEA, INDC(NDS)-0833, 2021). A site's number counts its element's sites in the structure's order.", "Our tests had no ²H. Where water or a CH₃, NH₃ or NH₄ group turns, a measured coupling is an average, and can be far smaller.", "The remaining notes are on the crystal's structure and ground state.", "In a crystal of molecules, the gap in r²SCAN+rVV10 was typically 35 to 45% narrower than by G₀W₀ in our tests."], "structure": {"cell": {"a": 5.81, "b": 7.243, "c": 13.881, "beta": 97.09}, "sites": [["C", "4e", 0.0387, 0.0384, 0.3309], ["C", "4e", 0.0685, 0.0287, 0.233], ["C", "4e", 0.1092, 0.0567, 0.0139], ["C", "4e", 0.206, 0.5311, 0.9017], ["C", "4e", 0.2692, 0.5515, 0.7056], ["C", "4e", 0.4053, 0.6122, 0.8742], ["C", "4e", 0.4372, 0.6227, 0.777], ["H", "4e", 0.0653, 0.5852, 0.3202], ["H", "4e", 0.0716, 0.1816, 0.0532], ["H", "4e", 0.1177, 0.6014, 0.1488], ["H", "4e", 0.1866, 0.0993, 0.9496], ["H", "4e", 0.1826, 0.5241, 0.9779], ["H", "4e", 0.4067, 0.1851, 0.7441], ["H", "4e", 0.4644, 0.1682, 0.571], ["S", "4e", 0.3357, 0.5723, 0.5857]], "relaxed_in": "r²SCAN+rVV10", "starting_structure": "a measured one from the Crystallography Open Database"}, "values": {"sites": {"C1": {"Vzz_1e21_V_per_m2": 3.15, "asymmetry": 0.1}, "C2": {"Vzz_1e21_V_per_m2": 2.22, "asymmetry": 0.23}, "C3": {"Vzz_1e21_V_per_m2": 2.53, "asymmetry": 0.44}, "C4": {"Vzz_1e21_V_per_m2": 2.6, "asymmetry": 0.2}, "C5": {"Vzz_1e21_V_per_m2": -2.63, "asymmetry": 0.38}, "C6": {"Vzz_1e21_V_per_m2": 3.13, "asymmetry": 0.11}, "C7": {"Vzz_1e21_V_per_m2": 2.41, "asymmetry": 0.23}, "H1": {"Vzz_1e21_V_per_m2": 2.88, "asymmetry": 0.08, "isotope": "2H", "quadrupole_coupling_size_MHz": 0.199, "highest_NQR_line_MHz": 0.153}, "H2": {"Vzz_1e21_V_per_m2": 2.7, "asymmetry": 0.03, "isotope": "2H", "quadrupole_coupling_size_MHz": 0.187, "highest_NQR_line_MHz": 0.141}, "H3": {"Vzz_1e21_V_per_m2": 2.83, "asymmetry": 0.06, "isotope": "2H", "quadrupole_coupling_size_MHz": 0.196, "highest_NQR_line_MHz": 0.15}, "H4": {"Vzz_1e21_V_per_m2": 2.71, "asymmetry": 0.04, "isotope": "2H", "quadrupole_coupling_size_MHz": 0.187, "highest_NQR_line_MHz": 0.142}, "H5": {"Vzz_1e21_V_per_m2": 2.91, "asymmetry": 0.06, "isotope": "2H", "quadrupole_coupling_size_MHz": 0.201, "highest_NQR_line_MHz": 0.154}, "H6": {"Vzz_1e21_V_per_m2": 2.82, "asymmetry": 0.08, "isotope": "2H", "quadrupole_coupling_size_MHz": 0.195, "highest_NQR_line_MHz": 0.15}, "H7": {"Vzz_1e21_V_per_m2": 2.91, "asymmetry": 0.06, "isotope": "2H", "quadrupole_coupling_size_MHz": 0.201, "highest_NQR_line_MHz": 0.154}, "S": {"Vzz_1e21_V_per_m2": -23.0, "asymmetry": 0.77, "Vzz_axis": "at 90° to its shortest bond (to C)", "isotope": "33S", "quadrupole_coupling_size_MHz": 38.6, "highest_NQR_line_MHz": 21.1}}}, "ground_state": {"method": "r²SCAN+rVV10", "program": "dft", "energy_above_hull_meV_per_atom": 135, "magnetic_order": "none"}, "notes_on_the_results": {"notes": ["By Löwdin's projections, S's p orbital along the axis of Vzz holds 1.82 electrons, and the two across it 1.15 each on average. These counts move charge from anions to cations, so they compare only between sites with like neighbours, and to about 0.03 electron. In our tests such counts followed large changes of a gradient, but not always those of about 10%.", "The remaining notes are on the crystal's structure and ground state.", "Its volume ends 6% smaller than in the measured structure from which it began. The calculation leaves out thermal and zero-point expansion."]}, "run_times": {"this_property": ["r²SCAN+rVV10 single point with electric field gradients (60 atoms, 72 k-points): 16 s on 16 vCPUs (Intel Xeon).", "r²SCAN+rVV10 single point (60 atoms, 72 k-points): 13 s on 16 vCPUs (AMD EPYC).", "Together these used 7.7 vCPU-minutes."]}}